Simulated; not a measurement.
{"formula": "PdGa", "space_group": "P2_13", "property": "sound speeds, the Debye temperature, and rough estimates of the thermal conductivity", "method": {"name": "Christoffel's equation for sound, starting from the crystal as relaxed in revPBE+D3", "program": "dft", "run_in": "revPBE+D3", "by_quantity": ["Debye temperature, longitudinal speed of sound, transverse speed of sound: revPBE+D3, from the elastic constants"], "in_general": "The elastic constants, from strained cells in the ground state's own method, give the speeds and the Debye temperature. Cahill's model gives the conductivity of a glass, and Slack's formula a rough one for the crystal, with no scattering calculated and the anharmonicity guessed from Poisson's ratio. In our test on 51 measured crystals, with r²SCAN's elastic constants, Slack's was typically off by a factor of 2.6, either way. The ground state's own program gives the stresses. Our own scripts fit the elastic constants to them, and apply the published formulas."}, "values": {"longitudinal_sound_speed_of_a_polycrystal_in_km/s": 4.91, "shear_sound_speed_of_a_polycrystal_in_km/s": 2.5, "Debye_mean_of_the_sound_speeds_in_km/s": 2.8, "highest_sound_speed_in_any_direction_in_km/s": 4.99, "lowest_sound_speed_in_any_direction_in_km/s": 2.43, "acoustic_impedance_of_a_polycrystal_in_MRayl": 49.9, "Debye_temperature_from_the_elastic_constants_in_K": 343, "least_lattice_thermal_conductivity_at_300_K_by_Cahill's_model_in_W/(m_K)": 0.85, "lattice_thermal_conductivity_at_300_K_by_Slack's_formula_in_W/(m_K)": null}, "structure": {"cell": {"a": 4.864}, "sites": [["Pd", "4a", 0.3553, 0.3553, 0.3553], ["Ga", "4a", 0.6559, 0.6559, 0.6559]], "relaxed_in": "revPBE+D3", "starting_structure": "a measured one from the Crystallography Open Database"}, "notes_on_the_results": {"notes": ["Sound, from the elastic constants by the DFT code's revPBE+D3: in a polycrystal 4.91 km/s lengthwise and 2.50 in shear, from a bulk modulus of 160 GPa, a shear modulus of 63.7 GPa and a density of 10.17 g/cm³. Its acoustic impedance is 49.9 MRayl.", "The three waves' speeds in km/s are 4.99, 2.43 and 2.43 along a. Over all directions they range from 2.43 to 4.99.", "Debye temperature: 343 K, from a mean speed of 2.80 km/s, which is over the single crystal's directions and weights the slowest waves most.", "Cahill's model gives 0.85 W/(m K) at 300 K for the conductivity that its lattice would have as a glass, which is roughly the least that it could have.", "In revPBE+D3 it is a metal, whose electrons carry and scatter heat, so Slack's estimate is left out."]}, "run_times": {"this_calculation": ["revPBE+D3 relaxation in a fixed cell for the elastic constants, 2 runs (8 atoms, 14×14×14 k-mesh, 4 steps): 88 to 94 s each on 16 vCPUs (AMD EPYC)."]}}